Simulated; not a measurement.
{"property": "core-level binding energies and their shifts (XPS)", "surface": "bare CoSi₂(111), ending in a Si–Co–Si trilayer", "species": "SiMe3(OMe) (methoxytrimethylsilane), adsorbed whole. Its O is bonded to 1 Si of the surface.", "structure_from": "r²SCAN+rVV10 in our DFT code relaxed it, after a search with a learned potential. It's the lowest structure found in which the adsorbate stays whole, and its reactions, which may lead lower, weren't searched for. In that functional it lies at -0.73 eV from the clean slab and the free adsorbate.", "series": ["Core levels after adsorption of trimethylsilyl compounds, Me3SiX, on bare CoSi₂(111), ending in a Si–Co–Si trilayer, changing the group X", "Core levels after adsorption of SiMe3(OMe) on bare silicides and aluminides, changing the compound"], "slab": "The slab was cut from the bulk crystal, with 3 Si–Co–Si trilayers. The lowest is held at the bulk's places. Here its cell has 55 Si, 27 Co, 4 C, 12 H and O in all, on 1.10 nm², which makes 0.91 of the added species per nm².", "definition": "A binding energy is the energy that takes one electron out of that atom's core shell, with the other electrons relaxed and the nuclei held, as in the main line of an X-ray photoelectron spectrum (XPS). It counts from the Fermi level. For a shift from a gas, the clean face's work function is added. A shift is this line less the other, so that a positive one is a higher binding energy. Its initial-state part is the change in the depth of the shell's Kohn–Sham level without a hole, and its final-state part is the rest, which is negative where the hole is better screened. Satellites, multiplets and vibrations are left out.", "method": "Plane-wave PAW DFT in VASP 6.6.1, in r²SCAN, RPBE and PBEsol, all on that one structure, with a cutoff of 450 eV, real-space projectors, Gaussian smearing of 0.15 eV, a shifted 3×3 mesh, and the Coulomb kernel cut off across the vacuum. The PAW files are Si_GW, Co, C, H and O. Each energy is the difference of two self-consistent total energies, with and without the hole (ΔSCF). The hole is spherical and has no spin, and the rest of the core is frozen. The runs have no spin. The electron goes to the Fermi level. Our own classical correction, for a charge and its mirror image with the calculated dipole, takes out the repulsion of the hole's periodic images. Charges are Bader's, from critic2, and count the hole's own. They're only a rough guide to a shift, since a hole makes its atom's basin swell, and the border between two atoms of one element moves easily. So a species' gain of Bader electrons overstates what the hole draws from the slab, most of all where its atom is bonded to the surface. A bond here is a distance within about 0.4 Å of the sum of two covalent radii.", "scale": "The calculation gives only differences, so each functional is made to match one measured line of each element, which no shift depends on: Si 2p3/2 at 107.1 eV in SiH4 gas (our estimate from the 107.3 eV that Ozaki et al., 2016 give for Si 2p, which we take for the doublet's centre); O 1s at 539.9 eV in H2O gas (as given by Ozaki et al., 2016); C 1s at 290.84 eV in CH4 gas (as given by Wang and Chong, 2025); Co 2p3/2 at 778.06 eV from the Fermi level in CoTe₂ (as given by Shelke et al., 2025).", "known_errors": "Our lab check was on faces of metals, clean and with atoms or small molecules. r²SCAN missed 19 measured shifts of the substrate's own top atoms by 0.07 eV on average, or 20% of their mean size (RPBE by 0.06 eV and PBEsol by 0.06 eV), and by 0.1 at most, and had the right sign in 15 of the 15 of 0.2 eV or more. It missed 34 binding energies by 0.20 eV on average, or 0.05% (RPBE by 0.26 eV and PBEsol by 0.27 eV), and by 0.7 at most. In a change of those from one species or surface to another it missed by 0.29 eV, or 23% of the changes' mean size. That met our own marks. It had no case like this one, with such a species on this sort of substrate, so these values' errors may be larger. The scale of Co is set in a metallic crystal, and carries over to other materials less well. On such scales r²SCAN's binding energies of gases were off from measurements by -0.1 to +0.1 eV for Sn, -1.2 to -0.3 eV for Ti, -1.1 to -0.3 eV for Cr, +0.3 to +0.4 eV for Fe and +0.2 to +0.9 eV for Co (at most 0.3%), and no other element was tested. A distance between such a line and another element's has that error too, and shifts between like compounds should be surer. On the molecules by which we chose the PAW files, r²SCAN's shifts differed on average from those of all-electron PySCF, whose whole core relaxes, by 0.18 eV for Si (7%; 6 molecules; 0.11 eV in the final-state part alone), 0.03 eV for O (2%; 8 molecules; 0.05 eV in the final-state part alone), 0.05 eV for C (1%; 10 molecules; 0.03 eV in the final-state part alone) and 0.04 eV for Co (5%; 2 molecules; 0.17 eV in the final-state part alone). In tests on Al, Cu or Ru, a line moved by 0.02 eV on average and 0.07 at most with the holes twice as far apart, at the same coverage (6 holes, in PBEsol); by 0.01 eV on average and 0.02 at most with a finer k-mesh (6 holes, in PBEsol); by 0.04 eV on average and 0.14 at most with a cutoff of 600 eV and exact projectors (6 holes, in r²SCAN). At the top of a tall species the holes' distance moved one by 0.11 eV. No thicker slab of a metal was tested. No shift of a surface species from a free molecule was checked against measurements, and such a one also has the error of the face's vacuum level. The lines are for this coverage, and include the field of the species in the other cells. In three PBEsol tests outside metals, a quarter of the coverage moved a line by 0.14 to 0.37 eV, or 14 to 27% of the species' change to the vacuum level. A line also depends on its structure: bonds 0.02 Å shorter moved one molecule's Hf 4f by 0.22 eV.", "substrate": {"about": "Its own lines are of a hole in a supercell of 81 atoms of the bulk crystal, at the slab's calculated lattice. The scales' crystals have lattices of their own, so even a pure metal's line can differ a little from the one that sets its scale.", "binding_energy_eV": {"Co 2p3/2": {"r²SCAN": 778.54, "RPBE": 778.61, "PBEsol": 778.59}, "Si 2p3/2": {"r²SCAN": 99.39, "RPBE": 99.5, "PBEsol": 99.58}}, "clean_face's_work_function_eV": {"r²SCAN": 5.29, "RPBE": 5.06, "PBEsol": 5.2}, "work_function_with_the_species_in_r²SCAN_eV": 3.84}, "lines": [{"line": "Si 2p3/2", "atom": "Si1", "which_is": "Si in SiMe3(OMe), bonded to O and 3 C", "atoms_like_it_with_itself": 1, "bond_lengths_ang": {"O": [1.76], "C": [1.85, 1.85, 1.87]}, "height_over_the_clean_face's_outermost_heavy_atom_ang": 3.3, "doubt": "With a hole in every cell the work function is under 2 eV, so the species probably draws too many electrons. In one such test, putting the holes twice as far apart cut those by 30%, and the line by 0.11 eV.", "binding_energy_eV": {"r²SCAN": 101.58, "RPBE": 101.55, "PBEsol": 101.52}, "shifts": [{"from": "the substrate's own line", "eV": {"r²SCAN": 2.19, "RPBE": 2.06, "PBEsol": 1.94}, "initial-state_part_in_r²SCAN_eV": 0.36, "final-state_part_in_r²SCAN_eV": 1.83}, {"from": "free SiMe3(OMe)'s Si bonded to O and 3 C", "eV": {"r²SCAN": 0.55, "RPBE": 0.38, "PBEsol": 0.41}, "initial-state_part_in_r²SCAN_eV": 2.25, "final-state_part_in_r²SCAN_eV": -1.7}], "in_r²SCAN": {"bader_charge_without_and_with_the_hole_e": [2.87, 2.1], "species'_gain_of_bader_electrons_with_the_hole": 0.39, "correction_for_the_hole's_images_already_included_eV": -0.14}}, {"line": "O 1s", "atom": "O2", "which_is": "O in SiMe3(OMe), bonded to C and Si, and to Si of the surface", "atoms_like_it_with_itself": 1, "bond_lengths_ang": {"C": [1.46], "Si": [1.76], "surface Si": [1.95]}, "height_over_the_clean_face's_outermost_heavy_atom_ang": 2.0, "binding_energy_eV": {"r²SCAN": 533.12, "RPBE": 533.07, "PBEsol": 533.18}, "shifts": [{"from": "free SiMe3(OMe)'s O bonded to C and Si", "eV": {"r²SCAN": 0.83, "RPBE": 0.63, "PBEsol": 0.71}, "initial-state_part_in_r²SCAN_eV": 3.56, "final-state_part_in_r²SCAN_eV": -2.73}], "in_r²SCAN": {"bader_charge_without_and_with_the_hole_e": [-1.44, -0.88], "species'_gain_of_bader_electrons_with_the_hole": 0.33, "correction_for_the_hole's_images_already_included_eV": -0.05}}, {"line": "C 1s", "atom": "C3", "which_is": "C in SiMe3(OMe), bonded to 3 H and O", "atoms_like_it_with_itself": 1, "bond_lengths_ang": {"H": [1.08, 1.09, 1.09], "O": [1.46]}, "height_over_the_clean_face's_outermost_heavy_atom_ang": 2.5, "binding_energy_eV": {"r²SCAN": 286.37, "RPBE": 286.31, "PBEsol": 286.28}, "shifts": [{"from": "free SiMe3(OMe)'s C bonded to 3 H and O", "eV": {"r²SCAN": -0.48, "RPBE": -0.65, "PBEsol": -0.59}, "initial-state_part_in_r²SCAN_eV": 1.87, "final-state_part_in_r²SCAN_eV": -2.35}], "in_r²SCAN": {"bader_charge_without_and_with_the_hole_e": [0.38, -0.67], "species'_gain_of_bader_electrons_with_the_hole": 0.4, "correction_for_the_hole's_images_already_included_eV": -0.05}}, {"line": "C 1s", "atom": "C4", "which_is": "C in SiMe3(OMe), bonded to 3 H and Si", "atoms_like_it_with_itself": 3, "bond_lengths_ang": {"H": [1.09, 1.09, 1.09], "Si": [1.85]}, "height_over_the_clean_face's_outermost_heavy_atom_ang": 3.3, "doubt": "With a hole in every cell the work function is under 2 eV, so the species probably draws too many electrons. In one such test, putting the holes twice as far apart cut those by 30%, and the line by 0.11 eV.", "binding_energy_eV": {"r²SCAN": 284.39, "RPBE": 284.48, "PBEsol": 284.45}, "shifts": [{"from": "free SiMe3(OMe)'s C bonded to 3 H and Si", "eV": {"r²SCAN": -0.13, "RPBE": -0.24, "PBEsol": -0.22}, "initial-state_part_in_r²SCAN_eV": 1.54, "final-state_part_in_r²SCAN_eV": -1.67}], "in_r²SCAN": {"bader_charge_without_and_with_the_hole_e": [-0.82, -1.47], "species'_gain_of_bader_electrons_with_the_hole": 0.27, "range_of_the_like_atoms'_initial-state_shifts_from_this_one_eV": [-0.01, 0.28], "correction_for_the_hole's_images_already_included_eV": -0.18}}, {"line": "Si 2p3/2", "atom": "Si5", "which_is": "surface Si bonded to 3 Co, and to O of the species", "atoms_like_it_with_itself": 1, "bond_lengths_ang": {"Co": [2.26, 2.3, 2.31], "species O": [1.95]}, "height_over_the_clean_face's_outermost_heavy_atom_ang": 0.1, "binding_energy_eV": {"r²SCAN": 99.52, "RPBE": 99.6, "PBEsol": 99.7}, "shifts": [{"from": "the substrate's own line", "eV": {"r²SCAN": 0.13, "RPBE": 0.1, "PBEsol": 0.12}, "initial-state_part_in_r²SCAN_eV": 0.31, "final-state_part_in_r²SCAN_eV": -0.18}], "in_r²SCAN": {"bader_charge_without_and_with_the_hole_e": [0.85, 0.05], "correction_for_the_hole's_images_already_included_eV": 0.0}}], "agreement_of_the_functionals": {"shifts_whose_sign_they_agree_on": 6, "shifts_whose_sign_they_disagree_on": 0, "their_mean_span": "0.15 eV, or 21% of the shifts' mean size"}, "clean_face's_top_atoms'_binding_energies_in_r²SCAN_eV": ["Si bonded to 3 Co and 3 Si, 0.0 Å deep: 98.54", "Si bonded to 4 Co and 3 Si, 1.4 Å deep: 99.23", "Si bonded to 4 Co, 2.9 Å deep: 99.33"], "structure": {"about": "In Å, with z along the outward normal. The atoms with lines are numbered, and the rest of the species and the slab's nearest atoms follow.", "cell_ang": [[11.259, 0.0, 0.0], [-5.629, 9.75, 0.0], [0.0, 0.0, 24.0]], "atoms": ["Si1 0.00 0.00 0.00", "O2 -1.20 -0.22 -1.27", "C3 -2.39 -0.92 -0.78", "C4 1.02 -1.54 0.05", "Si5 -1.10 -0.20 -3.21", "C -0.98 0.21 1.58", "H -0.26 0.45 2.37", "H -1.53 -0.67 1.89", "H -1.67 1.05 1.51", "H 1.61 -1.67 -0.85", "H 1.71 -1.49 0.90", "H 0.41 -2.44 0.17", "C 0.98 1.55 -0.24", "H 1.47 1.76 0.72", "H 0.34 2.40 -0.47", "H 1.75 1.48 -1.00", "H -2.09 -1.81 -0.23", "H -2.98 -1.22 -1.64", "H -2.96 -0.24 -0.16", "Co 0.74 0.86 -4.00", "Co -3.00 0.85 -3.98", "Co -1.13 -2.37 -3.98", "Si -1.13 1.95 -4.72", "Si 0.75 -1.32 -4.72", "Si -3.01 -1.31 -4.72", "Si -4.90 -0.21 -3.31", "Si -3.00 -3.48 -3.31", "Si 0.74 3.04 -3.35", "Si 2.62 -0.22 -3.33", "Si 0.74 -3.47 -3.30", "Co -4.88 -2.39 -3.93", "Co 2.63 -2.39 -3.94"]}, "run_times": ["the ground state of a slab in VASP, in PBEsol and then RPBE and then r²SCAN (99 atoms): 1,800 s on 16 vCPUs (AMD EPYC).", "a core hole of a slab in VASP, in PBEsol and then RPBE and then r²SCAN, 5 runs (99 atoms): 1,272 to 2,661 s each on 16 vCPUs (AMD EPYC, Intel Xeon)."]}